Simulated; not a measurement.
{"formula": "TaNb2As", "space_group": "I-4", "property": "relaxed structure and formation energy", "method": {"name": "r²SCAN", "program": "dft", "known_error": "On compounds other than oxides and halides in our tests, it missed measured formation enthalpies by 0.06 eV per atom and volumes by 1.6% on average. Its competing phases and elements may have used any of our builds. Put on one zero, their energies agreed within 0.13 meV per atom in nine of ten, but about one magnetic run in fifty ended in another state."}, "notes": ["A learned potential took the relaxation's first steps, and DFT finished it. No distortion of lower symmetry was looked for, except any that an order of spins or orbitals brings, so the crystal may be unstable against one.", "The values with spin–orbit coupling rest on a further run, with no atom moved. All the others leave it out.", "The hull is built from a list of measured and predicted phases of these elements, in the same method. Most of those were relaxed by a learned potential and then loosely by DFT, which in a few left the potential's cell as it was.", "In our tests the cohesive energies of 22 transition metals missed by 0.4 eV per atom on average, and a compound carries its elements' errors in proportion.", "The states at the Fermi level are averaged over about 0.1 eV.", "A label such as Nb1 counts that element's sites, in the structure's order.", "The formation energy is relative to bcc Ta, bcc Nb and black As (not its usual form).", "Our list of phases has no other structure of this formula, so none was compared."], "values": {"formation_energy_eV_per_atom": -0.461, "energy_above_hull_meV_per_atom": 21, "cohesive_energy_eV_per_atom": 6.38, "band_gap_eV": 0.0, "states_at_fermi_level_per_eV_per_atom": 0.54, "unenhanced_sommerfeld_coefficient_mJ_per_K2_per_mol_of_atoms": 1.28, "density_g_per_cm3": 10.6, "volume_Å3_per_atom": 17.3, "magnetic_order": "none", "formation_energy_with_spin_orbit_eV_per_atom": -0.466, "band_gap_with_spin_orbit_eV": 0.0, "states_at_fermi_level_with_spin_orbit_per_eV_per_atom": 0.54, "dimensions_of_bonding": 3, "is_polar": false, "nearest_neighbours_Å": {"Nb–As": 2.61, "Ta–As": 2.62}, "neighbours": {"Ta": "3 As (1 at 2.62, 1 at 2.69 and 1 at 2.92 Å), 8 Nb at 2.90 to 3.28 Å and 2 Ta at 2.94 Å [1 more As at 3.72 Å]", "Nb1": "4 As (1 at 2.63, 2 at 2.67 and 1 at 2.68 Å), 3 Ta (1 at 2.90, 1 at 2.94 and 1 at 3.14 Å) and 7 Nb at 3.00 to 3.45 Å", "Nb2": "2 As at 2.61 and 2.72 Å, 7 Nb (1 at 2.63 and 6 at 3.08 to 3.29 Å) and 5 Ta at 3.00 to 3.28 Å", "As": "6 Nb at 2.61 to 2.72 Å and 3 Ta (1 at 2.62, 1 at 2.69 and 1 at 2.92 Å)"}, "lowest_mixture_of_other_formulas": [{"formula": "Nb2As", "space_group": "Pnnm", "share_of_atoms": 0.75, "formation_energy_eV_per_atom": -0.64, "structure_is_by_analogy": true}, {"formula": "Ta", "space_group": "P-42_1m", "share_of_atoms": 0.25, "formation_energy_eV_per_atom": -0.01, "lies_below_the_elements_reference": true, "structure_is_from": "the Materials Project"}], "energy_above_that_mixture_meV_per_atom": 21}, "structure": {"cell": {"a": 10.352, "c": 5.165}, "sites": [["Ta", "8g", 0.191, 0.2166, 0.2444], ["Nb", "8g", 0.0156, 0.6442, 0.987], ["Nb", "8g", 0.0834, 0.0961, 0.763], ["As", "8g", 0.0269, 0.7089, 0.4872]], "relaxed_in": "r²SCAN", "before_relaxation": {"source": "a calculated one from the Alexandria database", "space_group": "I-4", "cell": {"a": 10.403, "c": 5.181}, "sites": [["Ta", "8g", 0.1905, 0.2161, 0.2428], ["Nb", "8g", 0.0159, 0.6444, 0.9876], ["Nb", "8g", 0.0837, 0.0963, 0.7635], ["As", "8g", 0.0265, 0.7088, 0.488]]}}, "notes_on_the_results": {"notes": ["Through its 3 As, Ta shares edges with 3 Nb, and corners with 6 Ta (Ta–As–Ta 64 to 140°) and 12 Nb. Through its 4 As, Nb1 shares edges with 2 Ta and 5 Nb, and corners with 8 Ta and 10 Nb (Nb–As–Nb 70 to 150°). Through its 2 As, Nb2 shares an edge with 1 Ta, and corners with 4 Ta and 10 Nb (Nb–As–Nb 70 to 145°).", "No lower state came from starting with parallel or opposed spins."]}, "run_times": {"relaxation_and_ground_state": ["The learned potential PET-MAD, first guess at the structure, which DFT may not use (16 atoms): 14 s on 4 vCPUs (AMD EPYC).", "r²SCAN single point, 3 runs (16 atoms): from 19 s (160 k-points, light settings) to 24 s (45 k-points, spin-polarised) on 4 vCPUs (AMD EPYC), summing to 66 s.", "r²SCAN single point, 10 runs: from 13 s (16 atoms, 320 k-points) to 96 s (32 atoms, 96 k-points, spin-polarised, light settings) on 16 vCPUs (AMD EPYC), summing to 5.0 min.", "r²SCAN relaxation (16 atoms, 160 k-points, 6 steps): 18 s on 16 vCPUs (AMD EPYC).", "r²SCAN single point with band energies (16 atoms, 160 k-points, bands at 166 k-points): 30 s on 16 vCPUs (AMD EPYC).", "r²SCAN single point with density of states (16 atoms, 81 k-points, 648-point k-mesh for the density of states): 16 s on 16 vCPUs (AMD EPYC).", "r²SCAN+SOC single point with density of states (16 atoms, 81 k-points, 648-point k-mesh for the density of states): 56 s on 16 vCPUs (AMD EPYC).", "Together these used 2.0 vCPU-hours."]}}